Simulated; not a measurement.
{"step": "Ni(CH3CH(CH2)NCHCHNCH(CH3)CH3)* → Ni* + CH3CH(CH2)NCHCHNCH(CH3)CH3*", "face": "NiAl(100)", "about": "Part of a network of reactions for the thermal atomic layer deposition of NiAl on itself. The slab was cut from the crystal at rev-vdW-DF2's lattice (a = 2.881 Å), and is 8.6 Å thick, with its lowest 57% of atoms held and Al outermost. In rev-vdW-DF2 its surface energy is 26% above that of the lowest face that was tried, (110), at chemical potentials midway between those of the film's equilibria with its two neighbouring solids. In rev-vdW-DF2's tests of this slab with Cl, CO and an adatom, a finer k-mesh than the energies' moved an energy of adsorption by up to 0.02 eV (1.4%), a wider cell (where the site was the same) by 0.007 eV (0.4%), and more held layers by 0.03 eV (1.9%), where the percentages are of those energies' mean size.", "method": "Plane-wave PAW DFT in our DFT code. rev-vdW-DF2 made the structures and vibrations, from starts that learned potentials proposed, and r²SCAN+rVV10, optB88-vdW and RPBE are single points on those structures. optB88-vdW is close kin to rev-vdW-DF2, so their agreement shows little, and RPBE has no dispersion, so it binds large fragments too weakly. A star marks what is adsorbed. Each fragment is alone in its cell on a clean face, where a film that grows is crowded and rough. Energies are electronic, with no zero-point energy unless they say so. The slab is Al72Ni54, with its lowest 72 atoms held, in a cell of 1.49 nm² by 27.5 Å, with a dipole correction. Its k-mesh is 2×2 shifted for structures and 3×3 shifted for energies, which are extrapolated from a Gaussian smearing of 0.2 eV. Each energy had a search for lower electronic states. rev-vdW-DF2's also tested for a magnet, and the other methods have spin only where it found one. Wavenumbers are with the slab held still, so by the reduced mass the stretch of a bond to one of its atoms is too low, by up to about half where that atom is much the lighter. Reactants and products are each at their lowest found, and apart, from runs that aren't among those timed here. Atoms count as bonded within 1.22 times the sum of their covalent radii plus 0.1 Å, and hollows of different stacking aren't told apart.", "search": "The learned potential PET-MAD began 32 scans, and refined the lowest, which it also tried at 24 other places. Another learned potential climbed from 32 copies of the lowest tops. DFT tried 2 of the lowest paths, and a lower one may exist. Moves between sites and conformers are taken to be faster than the step. One calculator jumped between all these structures, which is the likely cause of any warning on its trajectory's energy.", "known_errors": ["Against 15 barriers of small molecules on Ru, Rh, Ir and NiAl, derived from measurements (three are those of functionals that match molecular beams, one of them RPBE), the mean absolute error was 0.41 eV (46% of the mean size) in rev-vdW-DF2, 0.50 (55%) in r²SCAN+rVV10, 0.35 (39%) in optB88-vdW and 0.16 (18%) in RPBE. On average rev-vdW-DF2 put the 7 from the gas 0.56 eV (77%) too low, the 5 splittings on the surface 0.29 eV (31%) too low and the 3 recombinations 0.28 eV (22%) too high. In rev-vdW-DF2, 29 differences between them of over 0.2 eV (0.87 on average) were 58% off, and 86% had the right sign. So rev-vdW-DF2 missed our pass mark (0.2 eV and 25%, with differences under 50% off and 85% right in sign). RPBE met it. Trends between faces are barely tested. No measured case had a halogen, a precursor or a large ligand, or was on Mo or a silicide.", "In all 26 whole reactions that were checked against tabulated enthalpies (of metal halides, carbonyls and RuO₄), all four methods put the way from the gaseous precursor to the film too far uphill, by a mean 1.6 to 1.9 eV a molecule (47% to 57% of the mean size). Their spread doesn't show this error, and how it's shared among the steps is unknown.", "A random 162 steps were searched again on PET-MAD alone, about three times as hard and from another seed. In rev-vdW-DF2 its top was over 0.1 eV lower (about 14% of a typical barrier) in 24, and that much higher in 11. Only 10 of the lower ones were converged saddles that lead to the products, and those were at most 0.5 eV lower.", "As a test of the program alone, VASP made r²SCAN+rVV10 single points on the same structures for 1099 steps of smaller fragments without spin. Its barriers differed from our DFT code's by a mean 0.004 eV (0.6% of their mean size), and by at most 0.03."], "outcome": "The top is a saddle that was converged on DFT's forces, with a negative curvature along its mode. DFT relaxations from its two sides gave the structures before and after it. Those could stop at 0.05 eV/Å, so either may be a shelf and no true minimum.", "top_above_the_reactants_eV": {"rev-vdW-DF2": 1.04, "r²SCAN+rVV10": 1.18, "optB88-vdW": 1.01, "RPBE": 0.99, "range": "0.19 eV, 18% of their mean size (0.17 eV without RPBE)"}, "reaction_energy_eV": {"rev-vdW-DF2": -0.24, "r²SCAN+rVV10": -0.11, "optB88-vdW": -0.3, "RPBE": -0.42, "range": "0.31 eV, 116% of their mean size (0.19 eV without RPBE)", "signs": "agree"}, "rates": {"about": "By transition-state theory, at kT/h over the highest in free energy of the top and the two sides, with no tunnelling, diffusion or count of equivalent paths. Where two fragments meet, a constant is per site, and is to be multiplied by both coverages. The adsorbate's atoms vibrate harmonically on a rigid slab, with imaginary modes and those under 50 cm⁻¹ raised to that, which understates the entropy of what is loosely bound.", "°C": [200, 300, 400], "forward": {"rev-vdW-DF2_zero_point_change_to_the_top_eV": -0.05, "rev-vdW-DF2_prefactor_over_the_top_at_300_°C_per_s": "6.1e+12", "log10_rate_constant_per_s": {"rev-vdW-DF2": [2.1, 4.0, 5.3], "r²SCAN+rVV10": [0.7, 2.8, 4.3], "optB88-vdW": [2.5, 4.3, 5.6], "RPBE": [2.7, 4.5, 5.7], "range": [2.0, 1.7, 1.4], "range_without_RPBE": [1.8, 1.5, 1.3]}}, "backward": {"rev-vdW-DF2_zero_point_change_to_the_top_eV": -0.06, "rev-vdW-DF2_prefactor_over_the_top_at_300_°C_per_s": "5.9e+12", "log10_rate_constant_per_s": {"rev-vdW-DF2": [-0.3, 2.0, 3.7], "r²SCAN+rVV10": [-0.4, 1.9, 3.6], "optB88-vdW": [-0.6, 1.7, 3.4], "RPBE": [-1.7, 0.9, 2.7], "range": [1.4, 1.1, 1.0], "range_without_RPBE": [0.3, 0.3, 0.3]}}}, "in_rev-vdW-DF2": {"apart": {"Ni(CH3CH(CH2)NCHCHNCH(CH3)CH3)*": "Ni to 4 Al and 1 Ni; C to 1 Al (×2); N to 1 Al; N to 2 Al", "Ni*": "Ni to 4 Al", "CH3CH(CH2)NCHCHNCH(CH3)CH3*": "C to 1 Al (×2); N to 1 Al; N to 2 Al"}, "along_the_path": {"before": {"eV_against_the_top_on_the_structures_mesh": -0.7, "parting_Ni1–N16_Å": 2.02, "bonded": "Ni to 4 Al and 1 Ni; C to 1 Al; N to 2 Al; N to 1 Al"}, "top": {"eV_against_the_top_on_the_structures_mesh": 0.0, "parting_Ni1–N16_Å": 3.02, "bonded": "Ni to 4 Al and 1 Ni; C to 1 Al; N to 2 Al; N to 1 Al"}, "after": {"eV_against_the_top_on_the_structures_mesh": -0.16, "parting_Ni1–N16_Å": 3.5, "bonded": "Ni to 4 Al and 1 Ni; C to 1 Al; N to 2 Al (×2)"}}, "at_the_top": {"bonds_to_the_slab_Å": {"Ni1–Al(s)": [2.31, 2.35, 2.43, 2.44], "Ni1–Ni(s)": [2.75], "C2–Al(s)": [2.03], "N11–Al(s)": [2.03, 2.06], "N16–Al(s)": [1.97]}, "own_bonds_Å": {"C2–C5": 1.52, "C5–C7": 1.53, "C5–N11": 1.52, "N11–C12": 1.42, "C12–C14": 1.36, "C14–N16": 1.4, "N16–C17": 1.49, "C17–C19": 1.53, "C17–C23": 1.53}, "bader_charge_e": -4.0, "bader_charges_e": {"Ni1": -1.54, "C2": -0.63, "C5": 0.29, "C7": 0.02, "N11": -1.48, "C12": 0.26, "C14": 0.28, "N16": -1.38, "C17": 0.32, "C19": 0.01, "C23": 0.01}, "work_function_eV": {"clean": 4.24, "with_it": 3.62}, "d_band_centre_of_the_bonded_atoms_when_clean_eV": -1.97, "largest_move_of_a_slab_atom_Å": 0.19, "wavenumbers_cm-1": "86i 67 78 88 106 128 144 159 161 173 181 209 221 240 251 255 275 296 311 384 422 460 473 530 555 616 645 698 733 793 842 875 888 894 917 938 956 972 1002 1050 1101 1109 1124 1125 1143 1153 1256 1266 1277 1309 1336 1346 1352 1358 1382 1394 1410 1422 1431 1431 1436 1447 1587 2583 2725 2860 2909 2914 2930 2952 2962 2988 3002 3002 3010 3015 3028 3050", "structure_Å": "Ni1 0.00 0.00 1.29; C2 -5.67 0.17 2.06; H3 -5.97 1.15 2.47; H4 -6.23 -0.59 2.64; C5 -4.18 -0.05 2.26; H6 -3.91 -1.02 1.75; C7 -3.71 -0.26 3.70; H8 -4.18 -1.17 4.09; H9 -2.62 -0.38 3.74; H10 -4.00 0.58 4.35; N11 -3.33 0.98 1.53; C12 -3.08 2.11 2.36; H13 -3.92 2.42 2.99; C14 -1.98 2.90 2.46; H15 -2.10 3.72 3.18; N16 -0.74 2.88 1.80; C17 0.36 3.37 2.68; H18 1.23 3.54 2.00; C19 0.11 4.70 3.40; H20 -0.56 4.59 4.26; H21 -0.32 5.45 2.71; H22 1.06 5.09 3.77; C23 0.78 2.27 3.66; H24 1.04 1.34 3.11; H25 1.66 2.58 4.24; H26 -0.04 2.05 4.36; Ni(s) -0.07 0.11 -1.45; Al(s) -0.05 -1.96 0.06; Al(s) -0.13 2.11 0.09; Al(s) 2.00 0.08 0.07; Al(s) -2.12 0.13 0.10; Al(s) -6.18 0.04 0.10; Al(s) -4.09 1.98 -0.06"}}, "notes": ["Whatever has over nine atoms other than H is in a wider cell than the rest. Each energy is taken against its own cell's clean slab."], "run_times": ["a search for a fragment's poses with the learned potential PET-MAD (152 atoms): 1,599 s on 16 vCPUs (Intel Xeon).", "a search for a step's saddles with the learned potential PET-MAD (152 atoms): 3,863 s on 16 vCPUs (AMD EPYC).", "rev-vdW-DF2 search for a saddle and its ends in our DFT code, with the learned potential PET-MAD choosing the steps (152 atoms): 1,560 s on 16 vCPUs (AMD EPYC).", "rev-vdW-DF2 relaxation of a slab in our DFT code (126 atoms): 69 s on 16 vCPUs (Intel Xeon).", "rev-vdW-DF2 single point on a slab in our DFT code, with a search for lower electronic states, 3 runs (126 to 152 atoms): 41 to 3,355 s each on 16 vCPUs (AMD EPYC, Intel Xeon).", "r²SCAN+rVV10 single point on a slab in our DFT code, with a search for lower electronic states, 2 runs (126 to 152 atoms): 311 to 361 s each on 16 vCPUs (AMD EPYC, Intel Xeon).", "optB88-vdW single point on a slab in our DFT code, with a search for lower electronic states, 2 runs (126 to 152 atoms): 144 to 259 s each on 16 vCPUs (AMD EPYC, Intel Xeon).", "RPBE single point on a slab in our DFT code, with a search for lower electronic states, 2 runs (126 to 152 atoms): 106 to 196 s each on 16 vCPUs (AMD EPYC, Intel Xeon).", "searches for saddles and their ends with a learned potential, and not DFT (152 atoms): 12 s on one shared H100.", "rev-vdW-DF2 force constants of an adsorbate by finite differences in our DFT code, 5 runs (152 atoms): 740 to 2,993 s each on 16 vCPUs (AMD EPYC, Intel Xeon)."]}